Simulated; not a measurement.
{"material": "amorphous Al₅₇Hf₄₃ oxynitride with 5% N", "family": "amorphous high-κ oxides", "design": {"base": "Hf", "second": "Al", "second_percent": 57, "third": null, "third_percent": 0, "fourth": null, "fourth_percent": 0, "nitrogen": 5}, "nominal_atomic_percent": {"Al": 21.32, "Hf": 16.09, "N": 3.13, "O": 59.46}, "method": "One cell of this glass, which learned potentials quenched from the melt and DFT then relaxed. One cell's values scatter about the glass's. Springs kept the hot anions from pairing. So fast a quench leaves more disorder than a real glass has, and the composition may really crystallise or unmix. VASP then calculated the cells in r²SCAN+rVV10 at one k-point, without spin. A cell counts as relaxed if no force is over 0.15 eV/Å. A learned potential proposes how the ions follow a strain or a field, and directions in which it slides are pinned. That can leave one cell's modulus a fifth too high. The moduli are Voigt's averages, an upper bound. Neighbours are counted within 1.32 times the cation's usual distance to its three nearest anions, and their means are over the cations. The mean bond length averages each kind of bond's median. The formation energy is from the elements' crystals and molecules, whose runs had their own cutoff and k-meshes, with no correction. The electrons' responses are plain r²SCAN's. The spectrum is of independent electrons on a finer mesh, with the empty bands raised by HSE06's shift. Tauc's line is fitted where α is 30,000 to 200,000 per cm, and no gap is given where it ends well below the cells' lowest transitions. The index is at 633 nm, from ε∞ in a finite field, with that spectrum's dispersion.", "check_against_measurements": {"summary": "Against measurements on dense films and bulk glasses of oxides and oxynitrides, this method's mean error, and its root-mean-square error in a change, were: density 1% low and 5% (45 cases); Young's modulus 18% low and 21% (29 cases); index 1% high and 3% (34 cases); dielectric constant κ 3% low and 37% (76 cases); Tauc gap 13% low and 23% (31 cases, and 1 with no value). Over amorphous materials of all sorts, they were 1% high and 2% for 50 bond lengths, and 1% high and 13% for 53 coordination numbers. No formation energy or thermal conductivity was compared.", "properties": {"density": {"bar": "met", "least_change_taken_as_resolved": "12%"}, "Young's modulus": {"bar": "missed, with an error in a change of 21% (23% among films), against a bar of 11% and 64% for predicting no change", "least_change_taken_as_resolved": "26%"}, "refractive index": {"bar": "missed, with an error in a change of 4.1% among films, against a bar of 3.5% and 19% for predicting no change", "least_change_taken_as_resolved": "7%"}, "dielectric constant κ": {"bar": "missed, with an error in a change of 37% (45% among films), against a bar of 15% and 90% for predicting no change", "least_change_taken_as_resolved": "57%"}, "Tauc gap": {"bar": "missed, with an error in a change of 23%, against a bar of 9% and 39% for predicting no change", "least_change_taken_as_resolved": "26%"}, "mean bond length": {"bar": "missed, with an error in a change of 2.7% among films, against a bar of 2% and 22% for predicting no change", "least_change_taken_as_resolved": "4%"}, "mean coordination number": {"bar": "missed, with an error in a change of 13% (15% among films), against a bar of 10% and 69% for predicting no change", "least_change_taken_as_resolved": "17%"}}}, "atoms_in_the_cell": {"Al": 22, "Hf": 16, "N": 4, "O": 59}, "density_g_per_cm3": 6.343, "youngs_modulus_gpa": 156.053, "mean_coordination": 5.316, "mean_bond_length_angstrom": 1.958, "formation_energy_ev_per_atom": -3.313, "bulk_modulus_gpa": 135.964, "shear_modulus_gpa": 59.621, "failures": [], "structure_from_the_learned_potential": {"cubic_cell_side_angstrom": 10.527, "positions_angstrom": {"Al": [[10.097, 8.113, 7.946], [0.831, 2.418, 5.405], [0.116, 8.123, 0.298], [8.933, 8.076, 2.69], [8.088, 6.753, 6.824], [3.867, 5.811, 10.379], [7.123, 2.198, 2.232], [8.21, 9.803, 7.1], [4.551, 6.34, 2.416], [3.211, 8.437, 1.257], [6.663, 1.483, 8.23], [5.008, 3.357, 10.388], [3.92, 2.796, 2.777], [8.226, 3.084, 10.426], [0.92, 0.973, 3.314], [6.452, 5.262, 4.967], [10.29, 2.525, 1.44], [5.589, 5.587, 7.85], [8.225, 0.01, 4.15], [1.666, 9.515, 9.153], [0.24, 9.455, 5.121], [0.083, 6.499, 4.955]], "Hf": [[8.704, 10.388, 10.383], [10.526, 5.282, 10.174], [8.929, 3.565, 4.091], [3.797, 0.988, 8.116], [7.244, 5.073, 1.614], [5.647, 1.558, 4.991], [1.987, 4.378, 7.984], [5.907, 10.013, 1.767], [8.755, 3.864, 7.409], [2.748, 0.787, 0.959], [3.082, 7.869, 6.948], [1.344, 5.449, 2.579], [5.259, 8.867, 9.325], [3.187, 10.105, 4.507], [3.421, 4.829, 5.097], [5.944, 8.277, 4.374]], "N": [[5.166, 5.215, 1.146], [8.674, 3.227, 2.035], [4.3, 10.019, 0.548], [10.511, 4.293, 8.356]], "O": [[5.048, 7.312, 7.924], [4.514, 3.133, 4.528], [6.6, 2.11, 6.578], [6.916, 4.299, 3.505], [0.75, 1.046, 1.575], [4.313, 8.554, 5.466], [2.887, 6.753, 1.956], [2.196, 5.361, 9.814], [1.355, 8.169, 7.958], [9.948, 10.502, 3.863], [9.717, 2.698, 5.98], [10.113, 5.207, 3.835], [6.601, 3.078, 0.634], [5.174, 8.078, 2.428], [8.07, 4.653, 5.637], [1.372, 0.7, 5.106], [5.245, 4.915, 6.257], [7.553, 9.178, 3.2], [7.632, 1.663, 3.995], [9.875, 6.695, 6.565], [5.455, 1.773, 2.633], [2.6, 9.545, 2.637], [8.174, 8.199, 7.82], [4.095, 7.538, 10.392], [0.27, 6.649, 1.341], [2.851, 2.699, 8.081], [7.719, 2.877, 8.757], [7.334, 9.978, 5.591], [10.065, 7.986, 4.126], [9.455, 8.986, 1.261], [7.922, 6.713, 2.35], [1.922, 3.673, 5.874], [10.323, 9.528, 9.394], [2.192, 0.673, 9.528], [9.449, 1.806, 10.487], [7.082, 6.967, 5.397], [6.871, 9.221, 0.004], [4.718, 4.753, 9.159], [3.684, 2.615, 0.9], [1.874, 8.799, 5.44], [5.202, 2.058, 9.155], [8.094, 0.364, 8.477], [2.792, 1.42, 3.123], [4.991, 6.163, 4.115], [5.657, 10.442, 8.108], [0.295, 2.606, 3.666], [10.093, 7.081, 9.462], [9.915, 9.548, 6.636], [1.79, 6.143, 4.517], [3.007, 4.346, 3.053], [4.012, 0.813, 6.036], [0.698, 4.008, 1.196], [7.387, 5.525, 7.88], [8.557, 4.837, 10.502], [3.371, 9.416, 8.312], [7.54, 0.663, 1.417], [1.759, 8.791, 0.255], [5.236, 10.232, 3.874], [2.882, 5.877, 6.904]]}}, "structure_relaxed_by_dft": {"cubic_cell_side_angstrom": 10.522, "positions_angstrom": {"Al": [[10.096, 8.111, 7.941], [0.818, 2.411, 5.408], [0.123, 8.128, 0.297], [8.928, 8.075, 2.693], [8.087, 6.731, 6.821], [3.846, 5.809, 10.359], [7.122, 2.207, 2.24], [8.194, 9.792, 7.105], [4.547, 6.334, 2.404], [3.231, 8.43, 1.253], [6.657, 1.487, 8.233], [5.001, 3.364, 10.394], [3.916, 2.791, 2.775], [8.224, 3.083, 10.444], [0.923, 0.967, 3.313], [6.45, 5.257, 4.959], [10.291, 2.525, 1.445], [5.575, 5.58, 7.845], [8.222, 0.013, 4.153], [1.679, 9.512, 9.148], [0.24, 9.461, 5.13], [0.094, 6.507, 4.953]], "Hf": [[8.71, 10.392, 10.388], [10.514, 5.282, 10.164], [8.926, 3.574, 4.095], [3.796, 0.989, 8.109], [7.235, 5.071, 1.609], [5.652, 1.555, 4.986], [1.974, 4.374, 7.963], [5.909, 10.03, 1.774], [8.725, 3.835, 7.405], [2.743, 0.765, 0.966], [3.096, 7.865, 6.953], [1.343, 5.448, 2.573], [5.274, 8.867, 9.328], [3.188, 10.095, 4.514], [3.423, 4.825, 5.088], [5.941, 8.261, 4.361]], "N": [[5.162, 5.207, 1.123], [8.672, 3.233, 2.026], [4.313, 10.012, 0.533], [10.486, 4.286, 8.344]], "O": [[5.041, 7.303, 7.92], [4.511, 3.13, 4.524], [6.622, 2.12, 6.577], [6.919, 4.284, 3.503], [0.743, 1.034, 1.573], [4.305, 8.528, 5.448], [2.888, 6.745, 1.942], [2.178, 5.36, 9.789], [1.363, 8.169, 7.954], [9.946, 10.5, 3.867], [9.697, 2.686, 5.975], [10.114, 5.209, 3.838], [6.591, 3.08, 0.651], [5.155, 8.078, 2.42], [8.069, 4.665, 5.634], [1.37, 0.698, 5.111], [5.24, 4.914, 6.247], [7.55, 9.178, 3.197], [7.631, 1.664, 3.996], [9.874, 6.702, 6.561], [5.454, 1.763, 2.639], [2.611, 9.552, 2.625], [8.163, 8.185, 7.817], [4.095, 7.533, 10.377], [0.276, 6.658, 1.34], [2.84, 2.688, 8.049], [7.708, 2.864, 8.782], [7.324, 9.98, 5.591], [10.058, 7.988, 4.125], [9.451, 8.984, 1.265], [7.902, 6.714, 2.367], [1.901, 3.682, 5.86], [10.331, 9.526, 9.396], [2.201, 0.675, 9.523], [9.459, 1.813, 10.482], [7.077, 6.961, 5.395], [6.874, 9.221, 0.02], [4.703, 4.743, 9.149], [3.683, 2.601, 0.904], [1.869, 8.795, 5.442], [5.193, 2.061, 9.157], [8.086, 0.359, 8.485], [2.787, 1.418, 3.127], [5.0, 6.148, 4.096], [5.66, 10.442, 8.106], [0.288, 2.6, 3.663], [10.084, 7.085, 9.457], [9.902, 9.545, 6.644], [1.799, 6.151, 4.506], [3.007, 4.342, 3.047], [4.021, 0.803, 6.023], [0.695, 4.011, 1.194], [7.37, 5.51, 7.881], [8.549, 4.844, 10.506], [3.385, 9.414, 8.316], [7.551, 0.678, 1.421], [1.772, 8.798, 0.261], [5.239, 10.222, 3.878], [2.88, 5.875, 6.893]]}}, "run_times": ["melt and quench on the learned potential PET-MAD-S 1.6 (with VASP's single points, to correct its pressure), 6 runs (99 to 101 atoms): 4,704 to 6,705 s each on 4 vCPUs (AMD EPYC).", "r²SCAN+rVV10 relaxation in VASP, 6 runs (99 to 101 atoms): 204 to 546 s each on 16 vCPUs (AMD EPYC, Intel Xeon).", "r²SCAN response to a field in VASP, 4 runs (99 atoms): 622 to 1,329 s each on 16 vCPUs (AMD EPYC, Intel Xeon).", "r²SCAN+rVV10 force constants in VASP, 4 runs (99 atoms): 482 to 1,234 s each on 16 vCPUs (AMD EPYC, Intel Xeon).", "r²SCAN+rVV10 elastic constants in VASP, 6 runs (99 to 101 atoms): 681 to 1,773 s each on 16 vCPUs (AMD EPYC, Intel Xeon).", "HSE06 levels in VASP, 4 runs (99 atoms): 146 to 215 s each on 16 vCPUs (AMD EPYC, Intel Xeon).", "r²SCAN optical spectrum in VASP, 4 runs (99 atoms): 379 to 750 s each on 16 vCPUs (AMD EPYC, Intel Xeon)."]}